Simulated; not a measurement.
{"material": "Fm-3m ThP(100) on Fm-3m HfN(100)", "family": "joints between two conductors", "design": {"substrate": "HfN", "film": "ThP", "fit": 1}, "method": "One abrupt interface between two stoichiometric slabs in vacuum, at 0 K, with the film strained to the substrate. Each crystal was relaxed beforehand in r²SCAN+rVV10 in VASP. The learned potential PET-MAD ranked its faces and endings, and with D3 chose the arrangement, and but for a ferromagnet set the film's thinning and inner displacements and each slab's far face, which DFT holds as they are. r²SCAN+rVV10 in our DFT code (PAW, 480 eV, dipole correction) relaxed up to 6 Å on each side of the interface, and the same atoms of each slab alone, for up to three pairs of endings. The values are those of the pair with the highest work of separation less what its two cuts cost in the potential.", "check_against_measurements": {"summary": "The works were compared with published values for 30 pairs. The 6 pairs of solid elements, whose values rest on estimated surface energies, were 0.27 J/m² off (root mean square), but the 24 of a metal on a carbide, nitride or boride, mostly measured as liquid drops and then raised by 28% (the median by which the solid metals' calculated surface energies exceed their liquids' measured surface tensions), were 1.3 J/m² too high on average, and their differences hardly beat predicting none (1.15 against 1.26 J/m²). The work functions of 41 faces, nearly all of elements, were 0.31 eV off, and 0.11 eV too low on average. Works between other compounds, and the distance, are unchecked. About a fifth of the library was added after this comparison: most of its magnets, ordered alloys and semimetals, every crystal of over 24 atoms, and those with Pr, Nd or a noble gas.", "properties": {"work of separation": {"bar": "missed, with an error in a change of 1.18 J/m², against a bar of 0.45 and 1.44 for predicting no change", "least_change_taken_as_resolved": "1.45 J/m²"}, "contact potential": {"bar": "missed, with an error in a change of 0.41 eV, against a bar of 0.30 and 0.82 for predicting no change", "least_change_taken_as_resolved": "0.45 eV"}}}, "warnings": ["Nothing tests whether the two crystals would react, or whether this interface could be grown. Other faces, endings or oxygen contents can give very different values."], "substrate": {"formula": "HfN", "space_group": "Fm-3m", "lattice_lengths_A": [4.514, 4.514, 4.514], "face": "(100)", "cells_in_the_ending": 1, "outer_planes_before_relaxing": "HfN, HfN at 2.3 Å", "bare_work_function_eV": 2.17}, "film": {"formula": "ThP", "space_group": "Fm-3m", "lattice_lengths_A": [5.854, 5.854, 5.854], "face": "(100)", "cells_in_the_ending": 1, "outer_planes_before_relaxing": "ThP, ThP at 2.9 Å", "bare_work_function_eV": 2.89}, "fit": "5 cells of ThP(100) on 8 of HfN(100), with [031] along [001], in 81.5 Å² and 136 atoms; the film is strained by −2.5% and −2.5% in the plane and +0.7% along its normal", "values": {"work_of_separation_J_per_m2": 1.38, "shortest_distance_across_A": 2.68, "contact_potential_eV": 0.72}, "standard_errors": {}, "definitions": {"work_of_separation_J_per_m2": "The energy to part the interface into two relaxed slabs, with the film still strained.", "shortest_distance_across_A": "The shortest distance between an atom of the substrate and one of the film.", "contact_potential_eV": "The film's work function less the substrate's, on the bare faces that join."}, "search": ["the learned potential PET-MAD, with D3's dispersion, relaxed 32 placings, and has a work of separation of 1.20 J/m² for this one", "HfN ends, before relaxing and in one cell of its face, in HfN, HfN at 2.3 Å", "ThP ends, before relaxing and in one cell of its face, in ThP, ThP at 2.9 Å"], "other_endings": [], "bonding": "shortest distance across 2.68 Å (P–Hf, the film's atom first); contacts within 1.17 times their covalent radii and 0.7 Å of both atoms' shortest: P–Hf 7.4 per nm² at 2.68–3.14 Å, Th–N 2.5 per nm² at 2.86–2.87 Å, Th–Hf 7.4 per nm² at 3.29–3.40 Å", "structure": {"cell_A": [[6.384, 6.384, 0.0], [-6.384, 6.384, 0.0], [0.0, 0.0, 38.4]], "symbols": "Hf N Hf N Hf N Hf N Hf N Hf N Hf N Hf N Hf N Hf N Hf N Hf N Hf N Hf N Hf N Hf N Hf N Hf N Hf N Hf N Hf N Hf N Hf N Hf N Hf N Hf N Hf N Hf N Hf N Hf N Hf N Hf N Hf N Hf N Hf N Hf N Hf N Hf N Hf N Hf N Hf N Hf N Hf N Hf N Hf N Hf N Hf N Hf N Th P Th P Th P Th P Th P Th P Th P Th P Th P Th P Th P Th P Th P Th P Th P Th P Th P Th P Th P Th P", "substrate_atoms": 96, "positions_from_the_learned_potential_A": [[-1.59, 4.79, 7.84], [-3.19, 3.19, 7.64], [-3.19, 3.19, 10.0], [-1.59, 4.79, 9.98], [-1.6, 4.79, 12.25], [-3.19, 3.19, 12.25], [-3.2, 3.2, 14.53], [-1.6, 4.79, 14.48], [-1.63, 4.76, 16.75], [3.17, 9.58, 16.83], [3.11, 9.51, 19.05], [-1.58, 4.73, 18.98], [-1.59, 7.98, 7.84], [-3.19, 6.38, 7.64], [-3.19, 6.38, 10.0], [-1.59, 7.98, 9.98], [-1.6, 7.98, 12.25], [-3.19, 6.38, 12.25], [-3.2, 6.38, 14.53], [-1.6, 7.98, 14.48], [-1.62, 7.97, 16.74], [-3.19, 6.36, 16.89], [-3.13, 6.32, 19.23], [-1.58, 7.89, 18.95], [-4.78, 7.98, 7.84], [-6.38, 6.38, 7.64], [-6.38, 6.38, 10.0], [-4.78, 7.98, 9.98], [1.6, 1.6, 12.25], [0.0, 0.0, 12.25], [-6.38, 6.39, 14.53], [-4.79, 7.98, 14.53], [-4.76, 7.96, 16.83], [0.01, 0.02, 16.88], [-0.06, 0.08, 19.23], [-4.72, 8.01, 19.14], [1.6, 4.79, 7.84], [0.01, 3.19, 7.64], [0.0, 3.19, 10.0], [1.6, 4.79, 9.98], [1.6, 4.79, 12.25], [0.0, 3.19, 12.25], [-0.0, 3.18, 14.52], [1.6, 4.79, 14.45], [1.62, 4.76, 16.68], [0.02, 3.19, 16.83], [0.08, 3.26, 19.03], [1.65, 4.82, 18.86], [1.6, 7.98, 7.84], [0.01, 6.38, 7.64], [0.0, 6.38, 10.0], [1.6, 7.98, 9.98], [1.6, 7.98, 12.25], [0.0, 6.38, 12.25], [-0.01, 6.38, 14.5], [1.6, 7.98, 14.45], [1.57, 8.02, 16.68], [-0.01, 6.37, 16.76], [0.04, 6.33, 18.87], [1.54, 7.95, 18.88], [-4.78, 4.79, 7.84], [0.01, 9.58, 7.64], [0.0, 9.57, 10.0], [-4.78, 4.79, 9.98], [-4.79, 4.79, 12.25], [-0.0, 9.58, 12.25], [-0.0, 9.59, 14.52], [-4.79, 4.79, 14.53], [1.57, 11.19, 16.84], [-0.02, 9.58, 16.84], [-0.08, 9.53, 19.08], [1.54, 11.15, 19.15], [-1.59, 11.17, 7.84], [-3.19, 9.58, 7.64], [-3.19, 9.57, 10.0], [-1.59, 11.17, 9.98], [4.79, 4.79, 12.25], [3.19, 3.19, 12.25], [-3.19, 9.57, 14.52], [4.79, 4.79, 14.48], [-1.58, 11.18, 16.74], [-3.17, 9.57, 16.84], [-3.12, 9.63, 19.08], [4.77, 4.88, 18.95], [-1.59, 1.6, 7.84], [3.2, 6.38, 7.64], [3.19, 6.38, 10.0], [-1.59, 1.6, 9.98], [-1.6, 1.6, 12.25], [3.19, 6.38, 12.25], [3.2, 6.39, 14.5], [-1.59, 1.6, 14.48], [-1.57, 1.62, 16.74], [3.2, 6.41, 16.76], [3.15, 6.44, 18.86], [-1.61, 1.65, 18.97], [-2.85, 5.77, 30.55], [-4.13, 8.33, 30.76], [-4.13, 8.33, 27.73], [-2.85, 5.78, 27.75], [-2.85, 5.79, 24.83], [-4.13, 8.33, 24.82], [-4.27, 8.33, 21.94], [-2.81, 5.88, 21.88], [0.98, 4.5, 30.55], [-0.29, 7.05, 30.76], [-0.3, 7.06, 27.73], [0.98, 4.5, 27.75], [0.97, 4.49, 24.8], [-0.29, 7.06, 24.87], [-0.27, 7.14, 22.1], [0.89, 4.53, 21.73], [2.26, 8.33, 30.55], [0.98, 10.88, 30.76], [0.98, 10.89, 27.73], [2.26, 8.33, 27.75], [2.27, 8.34, 24.8], [0.98, 10.88, 24.82], [1.11, 10.87, 21.93], [2.36, 8.29, 21.74], [-0.29, 0.67, 30.55], [-1.57, 3.22, 30.76], [-1.57, 3.23, 27.73], [-0.3, 0.67, 27.75], [-0.29, 0.66, 24.82], [-1.57, 3.22, 24.84], [-1.57, 3.23, 22.03], [-0.35, 0.56, 21.87], [-1.57, 9.6, 30.55], [3.54, 5.77, 30.76], [3.53, 5.78, 27.73], [-1.57, 9.61, 27.75], [-1.57, 9.61, 24.76], [3.53, 5.78, 24.87], [3.51, 5.67, 22.11], [-1.58, 9.59, 21.6]], "relaxed_positions_A": [[-1.59, 4.79, 7.84], [-3.19, 3.19, 7.64], [-3.19, 3.19, 10.0], [-1.59, 4.79, 9.98], [-1.6, 4.79, 12.25], [-3.19, 3.19, 12.25], [-3.19, 3.19, 14.54], [-1.6, 4.79, 14.46], [-1.64, 4.77, 16.74], [3.17, 9.58, 16.85], [3.1, 9.53, 19.05], [-1.58, 4.72, 18.98], [-1.59, 7.98, 7.84], [-3.19, 6.38, 7.64], [-3.19, 6.38, 10.0], [-1.59, 7.98, 9.98], [-1.6, 7.98, 12.25], [-3.19, 6.38, 12.25], [-3.19, 6.38, 14.53], [-1.6, 7.98, 14.45], [-1.62, 7.96, 16.74], [-3.18, 6.36, 16.9], [-3.15, 6.32, 19.27], [-1.56, 7.9, 18.97], [-4.78, 7.98, 7.84], [-6.38, 6.38, 7.64], [-6.38, 6.38, 10.0], [-4.78, 7.98, 9.98], [1.6, 1.6, 12.25], [0.0, 0.0, 12.25], [-6.38, 6.39, 14.53], [-4.79, 7.97, 14.49], [-4.75, 7.95, 16.8], [-0.0, 0.03, 16.9], [-0.04, 0.07, 19.27], [-4.72, 7.99, 19.1], [1.6, 4.79, 7.84], [0.01, 3.19, 7.64], [0.0, 3.19, 10.0], [1.6, 4.79, 9.98], [1.6, 4.79, 12.25], [0.0, 3.19, 12.25], [0.0, 3.19, 14.53], [1.59, 4.78, 14.42], [1.63, 4.75, 16.68], [0.02, 3.19, 16.85], [0.09, 3.23, 19.04], [1.65, 4.8, 18.85], [1.6, 7.98, 7.84], [0.01, 6.38, 7.64], [0.0, 6.38, 10.0], [1.6, 7.98, 9.98], [1.6, 7.98, 12.25], [0.0, 6.38, 12.25], [0.0, 6.38, 14.52], [1.6, 7.99, 14.43], [1.56, 8.01, 16.68], [-0.0, 6.36, 16.8], [0.04, 6.32, 18.92], [1.54, 7.96, 18.86], [-4.78, 4.79, 7.84], [0.01, 9.58, 7.64], [0.0, 9.57, 10.0], [-4.78, 4.79, 9.98], [-4.79, 4.79, 12.25], [0.0, 9.58, 12.25], [-0.0, 9.57, 14.53], [-4.79, 4.79, 14.49], [1.56, 11.21, 16.8], [-0.02, 9.58, 16.86], [-0.07, 9.54, 19.09], [1.54, 11.16, 19.1], [-1.59, 11.17, 7.84], [-3.19, 9.58, 7.64], [-3.19, 9.57, 10.0], [-1.59, 11.17, 9.98], [4.79, 4.79, 12.25], [3.19, 3.19, 12.25], [-3.19, 9.58, 14.53], [4.8, 4.79, 14.45], [-1.57, 11.19, 16.73], [-3.17, 9.57, 16.86], [-3.12, 9.62, 19.09], [4.76, 4.87, 18.96], [-1.59, 1.6, 7.84], [3.2, 6.38, 7.64], [3.19, 6.38, 10.0], [-1.59, 1.6, 9.98], [-1.6, 1.6, 12.25], [3.19, 6.38, 12.25], [3.19, 6.39, 14.52], [-1.59, 1.59, 14.46], [-1.56, 1.62, 16.74], [3.19, 6.41, 16.8], [3.15, 6.45, 18.91], [-1.61, 1.66, 18.96], [-2.85, 5.77, 30.58], [-4.13, 8.32, 30.79], [-4.13, 8.33, 27.76], [-2.86, 5.77, 27.78], [-2.86, 5.78, 24.83], [-4.13, 8.33, 24.84], [-4.28, 8.33, 21.91], [-2.82, 5.88, 21.9], [0.98, 4.49, 30.58], [-0.3, 7.05, 30.79], [-0.3, 7.05, 27.76], [0.97, 4.5, 27.78], [0.97, 4.49, 24.81], [-0.3, 7.04, 24.88], [-0.29, 7.14, 22.09], [0.9, 4.54, 21.78], [2.25, 8.32, 30.58], [0.98, 10.88, 30.79], [0.97, 10.88, 27.76], [2.25, 8.33, 27.78], [2.26, 8.34, 24.81], [0.97, 10.88, 24.84], [1.11, 10.87, 21.91], [2.33, 8.29, 21.78], [-0.3, 0.66, 30.58], [-1.58, 3.22, 30.79], [-1.58, 3.22, 27.76], [-0.3, 0.67, 27.78], [-0.29, 0.66, 24.82], [-1.58, 3.22, 24.84], [-1.58, 3.24, 22.0], [-0.35, 0.57, 21.89], [-1.58, 9.6, 30.58], [3.53, 5.77, 30.79], [3.53, 5.77, 27.76], [-1.58, 9.6, 27.78], [-1.58, 9.61, 24.8], [3.52, 5.79, 24.88], [3.52, 5.69, 22.09], [-1.58, 9.6, 21.7]], "largest_force_eV_per_A": 0.077}, "run_times": ["structure search with the learned potential PET-MAD and D3 (136 atoms): 107 s on 16 vCPUs (AMD EPYC).", "r²SCAN+rVV10 relaxation of a slab in our DFT code, 3 runs (40 to 136 atoms): 63 to 263 s each on 16 vCPUs (AMD EPYC, Intel Xeon).", "r²SCAN+rVV10 single point of a slab in our DFT code, 3 runs (40 to 136 atoms): 26 to 352 s each on 16 vCPUs (AMD EPYC, Intel Xeon)."]}